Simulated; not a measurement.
{"formula": "TlSr2YCl8", "space_group": "P2/m", "property": "spin–orbit splittings at the band edges", "method": {"name": "r²SCAN with spin–orbit coupling", "program": "dft", "known_error": "In our tests on 11 semiconductors with no atom heavier than tellurium, r²SCAN's split-off energies were typically 5% under the measured ones (in Carrier and Wei, arXiv:cond-mat/0403409), while its gaps are usually too narrow, and its spin splittings have had only one test against measurement (Sakano et al., arXiv:1205.3005)."}, "notes": ["The bands, and so the gap, were made self-consistent with spin–orbit coupling, with no atom moved.", "The crystal has an inversion, which with time reversal keeps every level twofold, so no band's spins are split.", "The ground state's gap with the coupling is from another run, whose band edges were sought in another way.", "Coordinates of k are in the reciprocal axes of the conventional cell.", "The remaining notes are on the crystal's structure and ground state.", "The gap of a halide in r²SCAN+rVV10 is typically 25 to 35% too narrow, by our tests."], "caution": "Some of these results are doubtful; see the notes after them.", "values": {"r²SCAN_gap_without_the_coupling_eV": 4.39, "r²SCAN_gap_with_the_coupling_eV": 4.35, "valence_top_at": "zone-boundary point k = (0.5, 0.5, 0)", "conduction_bottom_at": "zone-boundary point k = (0.5, 0.5, 0)", "valence_spin_splitting_meV": 0, "valence_spin_splitting_coefficient_α_eV_Å": 0, "conduction_spin_splitting_meV": 0, "conduction_spin_splitting_coefficient_α_eV_Å": 0}, "structure": {"cell": {"a": 6.434, "b": 8.963, "c": 6.566, "beta": 89.65}, "sites": [["Tl", "1a", 0, 0, 0], ["Sr", "2l", 0.5, 0.2493, 0.5], ["Y", "1b", 0, 0.5, 0], ["Cl", "2m", 0.2552, 0, 0.6131], ["Cl", "2n", 0.243, 0.5, 0.6639], ["Cl", "4o", 0.2414, 0.2901, 0.1454]], "relaxed_in": "r²SCAN+rVV10", "starting_structure": "a calculated one from the Alexandria database"}, "ground_state": {"method": "r²SCAN+rVV10", "program": "dft", "energy_above_hull_meV_per_atom": 84, "magnetic_order": "none"}, "notes_on_the_results": {"notes": ["Without the coupling, the conduction edge at the zone-boundary point k = (0, 0, 0.5) has three levels within 230 meV. With it, the second pair of levels there lies 33 meV higher than the first, and the third 250 meV higher. The closest fit to one threefold level has a split-off energy of 55 meV. That doesn't count as a value, since unrelated levels can fit an energy so far under their spread by chance.", "Without the coupling, the valence edge isn't a threefold level that lies clear of the other bands, so it gets no split-off energy."]}, "run_times": {"this_property": ["r²SCAN single point, 2 runs (12 atoms): 10 s (24 k-points) and 21 s (96 k-points) on 4 vCPUs (Intel Xeon).", "r²SCAN single point with band energies, 2 runs (12 atoms, 24 k-points): 8 s (bands at 53 k-points) and 15 s (bands at 89 k-points) on 16 vCPUs (Intel Xeon).", "r²SCAN+SOC single point with band energies (12 atoms, 24 k-points, with a search for the band edges over many further k-points): 21 s on 16 vCPUs (Intel Xeon).", "Together these used 14 vCPU-minutes."]}}